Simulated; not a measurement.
{"what": "Modifying a surface, as before an etch: N replaced by 3 F, on GaN(0001), with three F for every four top Ga atoms", "coverage": "3 exchanges in the cell, which is 2.9 per nm², or 1/4 for each (1×1) cell of the unreconstructed face", "series": "The coverage changes, through 1, 2, 3, 4 and 6 in the cell.", "method": "Plane-wave PAW DFT in our DFT code, with a smooth cutoff centred on 570 eV, a Γ-centred 2×2 mesh, a dipole correction, and Gaussian smearing of 0.02 eV, extrapolated to zero. Slabs and gases were relaxed in r²SCAN+rVV10. RPBE, rev-vdW-DF2 and HSE06 are single points on the r²SCAN+rVV10 structures and lattice, and of those only rev-vdW-DF2 has dispersion. The cell keeps the untreated lattice, so a modified layer can be strained. Energies have no zero-point, thermal or spin–orbit terms, and none is a barrier. Each slab's energy had a search for lower electronic states, spin-polarised ones included (a lighter one in HSE06). Each gas is the lowest of a few shapes, in each functional's own lowest spin, which needn't be the measured ground state.", "starting_surface": "Ga₄₈F₉H₉N₄₈, over 104.9 Å². The slab was cut from the bulk crystal, with 4 bilayers, and H on three in four of the back's N atoms, which fills its bands. The lowest 2 bilayers and those H are held. The top's arrangement is the lowest in DFT of several that annealing with the learned potential PET-MAD-S proposed. The slab is undoped, so the field of the crystal's spontaneous polarisation isn't screened by carriers. In the pattern that was calculated for this cell, two F in three lean into uneven bridges.", "search": "Basin hopping with short anneals, on the learned potentials PET-MAD-XS and PET-MAD-S (1.6), which have no spin, tried 7,761 structures, with the added atoms on the surface, in its bonds and beneath it. From the lowest, 200 more were tried on another learned potential. The lowest structures on like materials were also tried here, first on a learned potential. The surface's own atoms could move, but none was added or lost beyond the exchange, which fixes only the net composition. A structure didn't count if a molecule had come off, if two like added atoms had bonded, if one lay among the held atoms, or if it stood over 6 Å above the starting top. DFT calculated 20 of them and relaxed 13, with PET-MAD-S choosing the optimiser's steps. The lowest in this cell needn't be the real surface's form, nor one that it can reach.", "known_errors": "This surface's values haven't been checked against measurements. On elemental metals, r²SCAN+rVV10 overbound 14 measured adatoms by a mean 12% of their bonds (0.41 eV), and RPBE erred by 5%. Against nine measured enthalpies of reactions among main-group gases, the bare electronic energies were off by a mean 2% (0.16 eV) in r²SCAN+rVV10, 8% in RPBE, 5% in rev-vdW-DF2 and 2% in HSE06. Against four of tungsten's fluorides, which also lack spin–orbit coupling, r²SCAN+rVV10 overbound by a mean 7% (0.9 eV). Removal energies haven't been checked against measurements, and aren't etch rates. They can jump by several eV between coverages, with how well the hole heals. Of about 1,600 whose remaining atoms another calculation also reached, a fifth were over 10% lower with the rest in its lowest known form. RPBE's removal energies can be far below the others'. In one test each on Si, TiN and HfO₂, relaxing the slabs in RPBE at its own volume raised them by 1, 5 and 19% (up to 0.65 eV), which closed under a fifth of that difference. A second search, twice as hard and from another seed, ended over 0.05 eV a cell above or below the first in 3 of 78 plain overlayers, and in 33 of 76 rebuilt layers. Those 33 differed by a median 3% of the mean reaction energy (0.04 eV), and four by over 10%. On the same structures and one k-point, VASP differed from our DFT code by a mean 0.7% in both 173 reaction energies (0.01 eV) and 100 removal energies (0.03 eV). Lower structures can still have been missed. A rebuilt layer's shift of levels depends on the structure that its search ended in, which all the methods share. In 76 such layers a second search moved it by a mean 22% (0.24 eV) in r²SCAN+rVV10, and by up to 2 eV, with a change of sign. It moved 78 plain overlayers' shifts by a mean 4%, and seven of those by 0.05 to 0.5 eV.", "lowest_structure_in_r²SCAN+rVV10": "Back bonds broken in the cell, besides those of the atoms that were exchanged: 1 (1 of them to the starting surface's bridging OH, NHₓ or F). Added atoms that lie beneath a neighbour: 5. Atoms other than H, N, O, S and halogens that lie over 1.2 Å from the starting places that they best match: 1 Ga (up to 6.1 Å; 1 lifted by over 1.5 Å, and at most 2.7). New bonds among the surface's own atoms: 3 Ga–F.", "reaction_energies_eV (negative is downhill)": [{"reaction": "N(surface) + 3 HF(g) → 3 F(surface) + NH₃(g)", "mean_from_the_starting_surface": {"r²SCAN+rVV10": -3.07, "RPBE": -1.83, "rev-vdW-DF2": -2.39, "HSE06": -2.37}, "methods_on_its_sign": "they agree", "mean_from_2_to_3_in_the_cell": {"r²SCAN+rVV10": -3.13, "RPBE": -2.45, "rev-vdW-DF2": -2.51, "HSE06": -2.87}}, {"reaction": "N(surface) + 3/2 F₂(g) → 3 F(surface) + 1/2 N₂(g)", "mean_from_the_starting_surface": {"r²SCAN+rVV10": -10.51, "RPBE": -9.12, "rev-vdW-DF2": -9.68, "HSE06": -9.98}, "methods_on_its_sign": "they agree"}], "taking_off_an_atom": {"about": "The energy to take one atom of the surface into the gas, alone or with ligands from within 5 Å. PET-MAD-S ranked up to 12 unlike atoms that have enough within that reach, mostly with only their own and the nearest others, and DFT relaxed what the easiest of those left behind. That had no further search, so each value is an upper bound on its reaction's energy in this cell. A lone atom was taken from a modified site. Bonds and moves are net changes, since a like atom can drop into the hole. Only these products were tried.", "from_this_surface": [{"leaves_as": "GaF₃(g)", "its_unpaired_electrons_in_r²SCAN+rVV10": 0, "energy_eV": {"r²SCAN+rVV10": 2.23, "RPBE": 0.11, "rev-vdW-DF2": 1.34, "HSE06": 1.43}, "methods_on_the_sign": "they agree", "bonds_cut": {"Ga–F": 4}, "net_bonds_gained_by_the_rest": {"Ga–F": 2}, "its_ligands": "It had 3 of its 3 ligands already.", "atoms_tried": 10, "largest_move_of_the_rest_Å": 1.36}]}, "the_modified_layer": {"about": "All in r²SCAN+rVV10, as means over each group. For the surface's own atoms, two numbers are the values before and after the modification. Bonds are judged by distance. A back bond joins two of the starting surface's atoms, other than H and terminal groups, and counts as broken once it's 25% longer or another atom has gone into it. ICOHP (more negative for a stronger covalent bond, and not a bond energy) and the bond order ICOBI come from our DFT code's own, still provisional projection, and compare only between bonds of the same elements. Bader's charges are left out where their basins are in doubt. Löwdin's depend on the projection, and show only trends. The starting surface already has atoms like the added ones, so which count as added, here and in the structure, goes only by matching their places, and differs from the net change. That also counts any contact that has only slipped across our limit for a bond, with hardly a move.", "added_atoms": [{"atoms": "4 F, bonded to 2 Ga, with at least one of those over 0.6 Å above it", "height_over_those_Å": 0.38, "Bader_charge_e": -0.77, "Löwdin_charge_e": -0.43, "F–Ga": {"length_Å": 1.951, "range_Å": [1.84, 2.16], "ICOHP_eV": -4.3, "ICOBI": 0.37}}, {"atoms": "3 F, bonded to 2 Ga", "height_over_those_Å": 0.99, "Bader_charge_e": -0.75, "Löwdin_charge_e": -0.44, "F–Ga": {"length_Å": 1.986, "range_Å": [1.91, 2.08], "ICOHP_eV": -4.04, "ICOBI": 0.36}}, {"atoms": "1 F, bonded to 1 Ga", "height_over_those_Å": 1.7, "Bader_charge_e": -0.69, "Löwdin_charge_e": -0.47, "F–Ga": {"length_Å": 1.709, "ICOHP_eV": -7.74, "ICOBI": 0.77}}, {"atoms": "1 F, bonded to 3 Ga, with at least one of those over 0.6 Å above it", "height_over_those_Å": -0.17, "Bader_charge_e": -0.79, "Löwdin_charge_e": -0.43, "F–Ga": {"length_Å": 2.152, "range_Å": [1.86, 2.31], "ICOHP_eV": -2.99, "ICOBI": 0.26}}], "net_change_in_the_count_of_F_atoms, by_their_bonds_to_atoms_other_than_H": {"F with 1": -2, "F with 2": 10, "F with 3": 1}, "lowest_and_highest_added_atom_over_the_starting_top_Å": [-2.73, 2.52], "mean_distance_to_the_nearest_like_added_atom_Å": {"F": 2.72}, "the_surface's_atoms": [{"atoms": "6 Ga, bonded to 1 F of the added atoms", "rise_Å": 0.0, "Bader_charge_e": [1.73, 1.8], "change_of_Löwdin_charge_e": 0.07, "back_bonds_an_atom": {"before": 4.2, "kept": 3.3, "broken": 0.2, "lost_in_the_exchange": 0.7}, "kept_back_bonds": {"to": "F, N", "length_Å": [1.968, 1.999], "ICOHP_eV": [-5.31, -5.27], "ICOBI": [0.611, 0.604]}}, {"atoms": "3 Ga, bonded to 2 F of the added atoms", "rise_Å": 0.33, "Bader_charge_e": [1.79, 2.0], "change_of_Löwdin_charge_e": 0.12, "back_bonds_an_atom": {"before": 4.7, "kept": 3.7, "lost_in_the_exchange": 1.0, "new": {"F": 0.3}}, "kept_back_bonds": {"to": "F, N", "length_Å": [2.038, 1.985], "ICOHP_eV": [-4.37, -4.7], "ICOBI": [0.493, 0.49]}}, {"atoms": "1 Ga, bonded to 3 F of the added atoms", "rise_Å": 0.26, "Bader_charge_e": [1.78, 1.98], "change_of_Löwdin_charge_e": 0.17, "back_bonds_an_atom": {"before": 3.0, "kept": 2.0, "lost_in_the_exchange": 1.0}, "kept_back_bonds": {"to": "N", "length_Å": [1.96, 1.985], "ICOHP_eV": [-5.54, -5.17], "ICOBI": [0.653, 0.594]}}, {"atoms": "1 lifted Ga, bonded to 3 F of the added atoms", "rise_Å": 2.67, "Bader_charge_e": [1.79, 2.17], "change_of_Löwdin_charge_e": 0.42, "back_bonds_an_atom": {"before": 4.0, "kept": 1.0, "lost_in_the_exchange": 3.0}, "kept_back_bonds": {"to": "F", "length_Å": [1.964, 1.923], "ICOHP_eV": [-4.22, -4.41], "ICOBI": [0.395, 0.392]}}], "broken_back_bonds_in_the_cell": 1}, "levels_eV": {"about": "The edges are the highest filled and lowest empty levels on the mesh, from the vacuum over the top face. The whole slab's are often states of its untreated back, so the upper half's take only levels with a third or more of their weight above about the starting slab's middle, and can jump by 1 eV or more as a level crosses that share. They are a thin slab's, which may be surface states, and aren't the bulk's ionisation energy or electron affinity.", "edges": {"r²SCAN+rVV10": {"before": {"whole_slab": [-8.38, -5.87], "upper_half": [-8.38, -5.87]}, "after": {"whole_slab": [-8.53, -6.02], "upper_half": [-8.53, -5.16]}}, "HSE06": {"before": {"whole_slab": [-8.98, -5.65], "upper_half": [-8.98, -4.97]}, "after": {"whole_slab": [-9.18, -5.89], "upper_half": [-9.18, -5.08]}}}, "rise_of_the_vacuum_level_over_the_held_atoms'_potential": {"r²SCAN+rVV10": 0.24, "RPBE": 0.21, "rev-vdW-DF2": 0.2, "HSE06": 0.3}}, "other_structures": {"others_that_r²SCAN+rVV10_relaxed_to_within_0.01_to_0.2_eV_a_cell": 4, "some_with_other_sites_or_bonds (which needn't be the next lowest)": [{"r²SCAN+rVV10_energy_above_this_one_eV_a_cell": 0.26, "added_atoms": "4 F bonded to 2 Ga, with at least one of those over 0.6 Å above it; 3 F bonded to 2 Ga; 2 F bonded to 1 Ga. Broken bonds of the surface's own: 2. New ones: 3."}]}, "structure": {"about": "Relaxed in r²SCAN+rVV10, in Cartesian Å, and without its 57 deepest atoms.", "cell": [[11.006, 0.0, 0.0], [-5.503, 9.531, 0.0], [0.0, 0.0, 31.0]], "added": ["F 6.26 5.51 15.70", "F 5.35 6.93 13.22", "F 4.82 4.55 13.21", "F -2.81 8.54 12.76", "F 8.45 1.64 12.58", "F 0.17 6.73 12.56", "F 0.87 7.90 10.52", "F 3.70 9.41 10.51", "F 6.69 1.61 10.44"], "others": ["Ga 6.29 5.37 13.99", "F 7.38 3.88 13.47", "F -3.30 6.20 13.11", "F 2.31 4.71 12.84", "F 2.78 1.80 12.81", "F 0.07 3.08 12.80", "F -0.32 9.43 12.68", "F 2.75 7.72 12.62", "F 10.49 0.01 12.59", "F 5.76 2.33 12.49", "Ga -0.85 1.77 11.73", "Ga 4.53 7.84 11.72", "Ga 1.92 6.23 11.71", "Ga 7.41 3.08 11.71", "Ga 4.31 1.49 11.70", "Ga -1.10 8.06 11.69", "Ga 1.81 3.19 11.57", "Ga -3.70 9.48 11.35", "Ga 4.59 4.67 11.32", "Ga 7.32 6.36 11.26", "Ga -0.86 4.84 11.19", "N 6.47 4.68 10.82", "N 0.88 1.57 10.80", "N -1.84 3.25 10.78", "N 3.69 6.30 10.78", "N -1.82 6.44 10.77", "N 3.65 3.13 10.76", "N 6.32 7.91 10.76", "N 0.95 4.81 10.71", "N 3.65 0.02 10.64", "Ga 0.91 1.59 8.87", "Ga 3.68 6.34 8.86", "Ga 6.43 4.74 8.85", "Ga -1.84 3.19 8.85", "Ga 3.65 3.16 8.84", "Ga 6.39 7.95 8.82", "Ga -1.83 6.39 8.80", "Ga 0.94 4.76 8.80", "Ga 3.66 0.02 8.78", "Ga 0.91 7.93 8.66", "Ga 3.68 9.52 8.65", "Ga 6.43 1.60 8.62", "N 7.33 6.35 8.17", "N 4.59 4.75 8.16", "N -0.92 4.78 8.16", "N 10.08 1.60 8.16", "N 1.83 3.16 8.14", "N 1.81 0.00 8.14", "N 1.86 6.36 8.14", "N 4.57 7.92 8.13", "N 1.83 9.52 8.13", "N 4.59 1.60 8.13", "N 7.35 3.19 8.13", "N -0.91 7.96 8.12"]}, "run_times": ["r²SCAN+rVV10 relaxation of the starting surface in our DFT code, with other functionals' single points (114 atoms): 426 s on 16 vCPUs (AMD EPYC).", "r²SCAN+rVV10 relaxations of a gas in our DFT code, with other functionals' single points, 5 runs (2 to 4 atoms): 56 to 1,851 s each on 8 vCPUs (AMD EPYC, Intel Xeon).", "r²SCAN+rVV10 relaxations with the treatment undone, in our DFT code (114 atoms): 731 s on 16 vCPUs (Intel Xeon).", "HSE06 single points in our DFT code, from r²SCAN+rVV10's states, 2 runs (114 to 120 atoms): 50 to 87 s each on one H100.", "basin hopping on the learned potentials PET-MAD-XS and PET-MAD-S (1.6), 2 runs (120 atoms): 2,227 to 2,355 s each on 16 vCPUs (AMD EPYC).", "random changes to structures, with no calculation: 9 s on 4 vCPUs (AMD EPYC).", "relaxations with a learned potential, and not DFT, 2 runs (120 atoms): 2 to 21 s each on one shared H100.", "r²SCAN+rVV10 relaxations of a coverage's candidates in our DFT code, with other functionals' single points (120 atoms): 6,305 s on 16 vCPUs (Intel Xeon).", "r²SCAN+rVV10 relaxations of the surfaces that products leave behind, in our DFT code, with other functionals' single points (116 atoms): 834 s on 16 vCPUs (Intel Xeon)."]}